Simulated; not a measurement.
{"formula": "NiPdGa", "space_group": "P4/nmm", "property": "relaxed structure and formation energy", "method": {"name": "r²SCAN", "program": "dft", "known_error": "On alloys and other crystals with few anions or none in our tests, it missed measured formation enthalpies by 0.05 eV per atom and volumes by 1.5% on average. Its competing phases and elements may have used any of our builds. Put on one zero, their energies agreed within 0.13 meV per atom in nine of ten, but about one magnetic run in fifty ended in another state."}, "notes": ["A learned potential took the relaxation's first steps, and DFT finished it. No distortion of lower symmetry was looked for, except any that an order of spins or orbitals brings, so the crystal may be unstable against one.", "The hull is built from a list of measured and predicted phases of these elements, in the same method. Most of those were relaxed by a learned potential and then loosely by DFT, which in a few left the potential's cell as it was.", "In our tests the cohesive energies of 22 transition metals missed by 0.4 eV per atom on average, and a compound carries its elements' errors in proportion.", "The states at the Fermi level are averaged over about 0.1 eV."], "values": {"formation_energy_eV_per_atom": -0.444, "energy_above_hull_meV_per_atom": 44, "cohesive_energy_eV_per_atom": 4.31, "band_gap_eV": 0.0, "states_at_fermi_level_per_eV_per_atom": 0.5, "unenhanced_sommerfeld_coefficient_mJ_per_K2_per_mol_of_atoms": 1.17, "density_g_per_cm3": 9.73, "volume_Å3_per_atom": 13.36, "magnetic_order": "none", "dimensions_of_bonding": 3, "is_polar": false, "nearest_neighbours_Å": {"Ni–Ga": 2.4, "Pd–Ga": 2.51}, "neighbours": {"Ni": "4 Ga at 2.40 Å, 4 Ni at 2.50 Å and 4 Pd at 2.88 Å [cuboctahedron]", "Pd": "5 Ga (1 at 2.51 and 4 at 2.59 Å), 4 Ni at 2.88 Å and 4 Pd at 3.11 Å", "Ga": "4 Ni at 2.40 Å and 5 Pd (1 at 2.51 and 4 at 2.59 Å)"}, "shortest_distances_of_other_pairs_Å": {"Ga–Ga": 3.54}, "lowest_mixture_of_other_formulas": [{"formula": "Ni2Ga", "space_group": "Pmma", "share_of_atoms": 0.5, "formation_energy_eV_per_atom": -0.333, "structure_is_by_analogy": true}, {"formula": "Pd2Ga", "space_group": "Pnma", "share_of_atoms": 0.5, "formation_energy_eV_per_atom": -0.645, "structure_is_from": "the Materials Project"}], "energy_above_that_mixture_meV_per_atom": 44}, "structure": {"origin_choice": 2, "cell": {"a": 3.537, "c": 6.408}, "sites": [["Ni", "2a", 0.75, 0.25, 0], ["Pd", "2c", 0.25, 0.25, 0.3556], ["Ga", "2c", 0.25, 0.25, 0.7471]], "relaxed_in": "r²SCAN", "before_relaxation": {"source": "a calculated one from the Alexandria database", "space_group": "P4/nmm", "origin_choice": 2, "cell": {"a": 3.573, "c": 6.51}, "sites": [["Ni", "2a", 0.75, 0.25, 0], ["Pd", "2c", 0.25, 0.25, 0.3563], ["Ga", "2c", 0.25, 0.25, 0.7463]]}}, "notes_on_the_results": {"notes": ["The formation energy is relative to ferromagnetic fcc Ni, fcc Pd (ferromagnetic in r²SCAN, unlike the real metal; the moments lower that metal by about 10 meV per Pd atom) and α-Ga.", "Another structure of this formula, one from OQMD in space group Pnma, lies 1 meV per atom below the crystal, which counts as a tie, and its volume is about 2% smaller.", "No lower state came from starting with parallel or opposed spins."]}, "run_times": {"relaxation_and_ground_state": ["The learned potential PET-OMat, first guess at the structure, which DFT may not use (6 atoms): 10 s on 4 vCPUs (AMD EPYC).", "r²SCAN single point, 12 runs: from 7 s (6 atoms, 384 k-points, light settings) to 21 s (12 atoms, 196 k-points, spin-polarised, light settings) on 4 vCPUs (AMD EPYC), summing to 2.4 min.", "r²SCAN single point (12 atoms, 192 k-points, spin-polarised, light settings): 12 s on 16 vCPUs (AMD EPYC).", "r²SCAN relaxation (6 atoms, 486 k-points, 6 steps): 14 s on 4 vCPUs (AMD EPYC).", "r²SCAN relaxation (6 atoms, 1,152 k-points, 5 steps): 9 s on 16 vCPUs (AMD EPYC).", "r²SCAN single point with band energies (6 atoms, 512 k-points, bands at 242 k-points): 18 s on 4 vCPUs (AMD EPYC).", "Together these used 18 vCPU-minutes."]}}